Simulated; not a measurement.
{"formula": "Sr3In6Sn5", "space_group": "Pmmn", "property": "electric field gradients and quadrupole couplings", "method": {"name": "r²SCAN", "program": "dft", "known_error": "In our tests on 74 crystals, 83 quadrupole couplings of various elements lay typically 10% from the measured ones, and within 25% four times in five, though small ones can be far off."}, "notes": ["The gradients are for atoms at rest. Vzz is the tensor's principal value of largest size. A coupling is the size of eQVzz/h, for the isotope's tabulated quadrupole moment Q (Stone, IAEA, INDC(NDS)-0833, 2021). A site's number counts its element's sites in the structure's order.", "Spin–orbit coupling is left out, which can move the gradients at and beside In and Sn. In our tests it moved some heavy elements' by next to nothing, and Bi's in Bi₂Se₃ by over half.", "The remaining notes are on the crystal's structure and ground state.", "r²SCAN puts grey tin, the reference for Sn, about 0.1 eV per atom too far below white tin, the metal (against the real difference in Mehl et al., arXiv:2010.07168). So a metal's formation energy can be about 0.1 eV too high for each Sn atom, as our fit to measured intermetallics also finds, with a wide scatter. That changes its energy above the hull only where elemental Sn is a competing phase."], "caution": "Some of these results are doubtful; see the notes after them.", "structure": {"origin_choice": 2, "cell": {"a": 4.65, "b": 15.687, "c": 11.589}, "sites": [["Sr", "2a", 0.25, 0.25, 0.2419], ["Sr", "4e", 0.25, 0.5835, 0.2491], ["In", "2b", 0.25, 0.75, 0.0266], ["In", "2b", 0.25, 0.75, 0.501], ["In", "4e", 0.25, 0.0919, 0.5158], ["In", "4e", 0.25, 0.5725, 0.8848], ["Sn", "2a", 0.25, 0.25, 0.6696], ["Sn", "4e", 0.25, 0.1152, 0.9723], ["Sn", "4e", 0.25, 0.5826, 0.6364]], "relaxed_in": "r²SCAN", "starting_structure": "a calculated one from the Alexandria database"}, "values": {"sites": {"Sr1": {"Vzz_1e21_V_per_m2": 1.32, "asymmetry": 0.53, "isotope": "87Sr", "quadrupole_coupling_size_MHz": 9.74, "highest_NQR_line_MHz": 1.59}, "Sr2": {"Vzz_1e21_V_per_m2": 1.49, "asymmetry": 0.78, "isotope": "87Sr", "quadrupole_coupling_size_MHz": 11.0, "highest_NQR_line_MHz": 1.74}, "In1": {"Vzz_1e21_V_per_m2": -6.48, "asymmetry": 0.44, "Vzz_axis": "along c", "isotope": "115In", "quadrupole_coupling_size_MHz": 121, "highest_NQR_line_MHz": 19.9}, "In2": {"Vzz_1e21_V_per_m2": 7.14, "asymmetry": 0.59, "Vzz_axis": "along b", "isotope": "115In", "quadrupole_coupling_size_MHz": 133, "highest_NQR_line_MHz": 21.6}, "In3": {"Vzz_1e21_V_per_m2": 6.5, "asymmetry": 0.62, "Vzz_axis": "at 88° to its shortest bond (to Sn)", "isotope": "115In", "quadrupole_coupling_size_MHz": 121, "highest_NQR_line_MHz": 19.6}, "In4": {"Vzz_1e21_V_per_m2": -3.26, "asymmetry": 0.63, "Vzz_axis": "along a", "isotope": "115In", "quadrupole_coupling_size_MHz": 60.9, "highest_NQR_line_MHz": 9.82}, "Sn1": {"Vzz_1e21_V_per_m2": 5.09, "asymmetry": 0.96}, "Sn2": {"Vzz_1e21_V_per_m2": 10.4, "asymmetry": 0.4}, "Sn3": {"Vzz_1e21_V_per_m2": -5.38, "asymmetry": 0.41}}}, "ground_state": {"method": "r²SCAN", "program": "dft", "energy_above_hull_meV_per_atom": 65, "magnetic_order": "none"}, "notes_on_the_results": {"notes": ["At In1, a coarser mesh of k-points changes the gradient by 6%.", "At In4, a coarser mesh of k-points changes the gradient by 6%.", "By Löwdin's projections, In1's p orbital along the axis of Vzz holds 0.79 electrons, and the two across it 0.58 each on average; In2's p orbital along the axis of Vzz holds 0.55 electrons, and the two across it 0.67 each on average; In3's p orbital along the axis of Vzz holds 0.57 electrons, and the two across it 0.67 each on average. These counts move charge from anions to cations, so they compare only between sites with like neighbours, and to about 0.03 electron. In our tests such counts followed large changes of a gradient, but not always those of about 10%.", "At Sr1, Sr2, Sn1, Sn2 and Sn3, a coarser mesh of k-points may change the gradient by up to a quarter, or by 0.04 × 10²¹ V/m² where it is small.", "Where the asymmetry is near 1, Vzz's sign and axis say little.", "The remaining notes are on the crystal's structure and ground state.", "The crystal's relaxation moved far from the starting structure."]}, "run_times": {"this_property": ["r²SCAN single point with electric field gradients, 2 runs (28 atoms): 35 s (72 k-points) and 80 s (144 k-points) on 16 vCPUs (Intel Xeon).", "r²SCAN single point (28 atoms, 144 k-points): 84 s on 16 vCPUs (Intel Xeon).", "Together these used 53 vCPU-minutes."]}}